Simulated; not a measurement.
{"formula": "MgSO4·5H2O", "space_group": "P-1", "property": "spin–orbit splittings at the band edges", "method": {"name": "r²SCAN with spin–orbit coupling", "program": "dft", "known_error": "In our tests on 11 semiconductors with no atom heavier than tellurium, r²SCAN's split-off energies were typically 5% under the measured ones (in Carrier and Wei, arXiv:cond-mat/0403409), while its gaps are usually too narrow, and its spin splittings have had only one test against measurement (Sakano et al., arXiv:1205.3005)."}, "notes": ["The bands, and so the gap, were made self-consistent with spin–orbit coupling, with no atom moved.", "The crystal has an inversion, which with time reversal keeps every level twofold, so no band's spins are split.", "The remaining notes are on the crystal's structure and ground state.", "The gap in r²SCAN+rVV10 is typically 20 to 30% too narrow, by our tests."], "caution": "The crystal's structure or ground state is in some doubt; see the notes after the results.", "values": {"r²SCAN_gap_without_the_coupling_eV": 5.89, "r²SCAN_gap_with_the_coupling_eV": 5.88, "valence_top_at": "Γ", "conduction_bottom_at": "Γ", "valence_spin_splitting_meV": 0, "valence_spin_splitting_coefficient_α_eV_Å": 0, "conduction_spin_splitting_meV": 0, "conduction_spin_splitting_coefficient_α_eV_Å": 0}, "structure": {"cell": {"a": 5.488, "b": 6.603, "c": 10.523, "alpha": 69.03, "beta": 82.24, "gamma": 78.84}, "sites": [["Mg", "1a", 0, 0, 0], ["Mg", "1b", 0, 0, 0.5], ["H", "2i", -0.0207, 0.4082, 0.348], ["H", "2i", 0.1946, 0.249, 0.5799], ["H", "2i", 0.1574, 0.8182, 0.7942], ["H", "2i", 0.2177, 0.3186, 0.9841], ["H", "2i", 0.2931, 0.6208, 0.6383], ["H", "2i", 0.2618, 0.3068, 0.8351], ["H", "2i", 0.1712, 0.4849, 0.1277], ["H", "2i", 0.4306, 0.0779, 0.5831], ["H", "2i", 0.2553, 0.2335, 0.2054], ["H", "2i", 0.3766, 0.7587, 0.8859], ["S", "2i", 0.2848, 0.7705, 0.2808], ["O", "2i", 0.1251, 0.7042, 0.6402], ["O", "2i", 0.1385, 0.294, 0.9134], ["O", "2i", 0.2753, 0.1393, 0.5389], ["O", "2i", 0.2162, 0.8532, 0.8657], ["O", "2i", 0.0903, 0.6323, 0.3426], ["O", "2i", 0.2475, 0.9502, 0.3415], ["O", "2i", 0.2725, 0.8749, 0.1318], ["O", "2i", 0.2964, 0.3584, 0.1264], ["O", "2i", 0.4657, 0.3572, 0.6903]], "relaxed_in": "r²SCAN+rVV10", "starting_structure": "a calculated one from the Materials Project"}, "ground_state": {"method": "r²SCAN+rVV10", "program": "dft", "energy_above_hull_meV_per_atom": 12, "magnetic_order": "none"}, "notes_on_the_results": {"notes": ["Without the coupling, neither edge is a threefold level that lies clear of the other bands, so no split-off energy is given.", "The remaining notes are on the crystal's structure and ground state.", "The crystal's relaxation moved far from the starting structure.", "Another structure of this formula, a measured one (COD 9007552) in space group P-1 too but with its atoms arranged differently, lies 11 meV per atom below the crystal."]}, "run_times": {"this_property": ["r²SCAN single point, 2 runs (42 atoms): 6 s (32 k-points) and 18 s (120 k-points) on 16 vCPUs (AMD EPYC).", "r²SCAN single point with band energies, 2 runs (42 atoms, 32 k-points): 7 s (bands at 7 k-points) and 15 s (bands at 110 k-points) on 16 vCPUs (AMD EPYC).", "r²SCAN+SOC single point with band energies (42 atoms, 32 k-points, with a search for the band edges over many further k-points): 28 s on 16 vCPUs (AMD EPYC).", "Together these used 20 vCPU-minutes."]}}